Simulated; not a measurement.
{"formula": "V6GaSb", "space_group": "Amm2", "property": "relaxed structure and formation energy", "method": {"name": "r²SCAN", "program": "dft", "known_error": "On magnetic metals in our tests, it missed measured formation enthalpies by 0.08 eV per atom and volumes by 2% on average. Its competing phases and elements may have used any of our builds. Put on one zero, their energies agreed within 0.13 meV per atom in nine of ten, but about one magnetic run in fifty ended in another state."}, "notes": ["A learned potential took the relaxation's first steps, and DFT finished it. No distortion of lower symmetry was looked for, except any that an order of spins or orbitals brings, so the crystal may be unstable against one.", "The values with spin–orbit coupling rest on a further run, with no atom moved and the spins started along c. All the others leave it out.", "The hull is built from a list of measured and predicted phases of these elements, in the same method. Most of those were relaxed by a learned potential and then loosely by DFT, which in a few left the potential's cell as it was.", "In our tests the cohesive energies of 22 transition metals missed by 0.4 eV per atom on average, and a compound carries its elements' errors in proportion.", "The states at the Fermi level are averaged over about 0.1 eV.", "A label such as V1 counts that element's sites, in the structure's order.", "The formation energy is relative to bcc V, α-Ga and rhombohedral Sb."], "caution": "Some of these results are doubtful; see the notes after them.", "values": {"formation_energy_eV_per_atom": -0.202, "energy_above_hull_meV_per_atom": 76, "cohesive_energy_eV_per_atom": 4.38, "band_gap_eV": 0.0, "states_at_fermi_level_per_eV_per_atom": 0.52, "unenhanced_sommerfeld_coefficient_mJ_per_K2_per_mol_of_atoms": 1.23, "density_g_per_cm3": 7.19, "volume_Å3_per_atom": 14.35, "magnetic_order": "ferrimagnetic", "kind_of_order_is_decided_in_this_method": false, "net_moment_μB_per_formula_unit": 0.95, "formation_energy_with_spin_orbit_eV_per_atom": -0.201, "band_gap_with_spin_orbit_eV": 0.0, "states_at_fermi_level_with_spin_orbit_per_eV_per_atom": 0.53, "dimensions_of_bonding": 3, "is_polar": true, "nearest_neighbours_Å": {"V–V": 2.47, "V–Ga": 2.6, "V–Sb": 2.65}, "neighbours": {"V1": "10 V at 2.47 to 3.22 Å, 2 Sb at 2.90 Å and 2 Ga at 2.93 Å", "V2": "10 V (8 at 2.55 to 2.83 and 2 at 3.22 Å), 2 Ga at 2.90 Å and 2 Sb at 2.93 Å", "V3": "8 V at 2.47 to 3.11 Å, 2 Ga at 2.60 and 2.77 Å and 2 Sb at 2.73 Å", "V4": "8 V at 2.55 to 2.94 Å, 2 Sb at 2.65 and 2.72 Å and 2 Ga at 2.67 Å [anticuboctahedron]", "Ga": "12 V at 2.60 to 2.93 Å [anticuboctahedron]", "Sb": "12 V at 2.65 to 2.93 Å [anticuboctahedron]"}, "shortest_distances_of_other_pairs_Å": {"Ga–Sb": 3.56}, "lowest_mixture_of_other_formulas": [{"formula": "V3Ga", "space_group": "Fm-3m", "share_of_atoms": 0.5, "formation_energy_eV_per_atom": -0.278, "structure_is_from": "our own calculations"}, {"formula": "V3Sb", "space_group": "Pm-3n", "share_of_atoms": 0.5, "formation_energy_eV_per_atom": -0.278, "structure_is_from": "the Materials Project"}], "energy_above_that_mixture_meV_per_atom": 76}, "structure": {"cell": {"a": 4.36, "b": 5.84, "c": 9.014}, "sites": [["V", "2a", 0, 0, 0], ["V", "2b", 0.5, 0, 0.2629], ["V", "4d", 0, 0.2334, 0.2291], ["V", "4e", 0.5, 0.2483, 0.5324], ["Ga", "2a", 0, 0, 0.4753], ["Sb", "2b", 0.5, 0, 0.7876]], "relaxed_in": "r²SCAN", "before_relaxation": {"source": "a calculated one from the Alexandria database", "space_group": "Amm2", "cell": {"a": 4.366, "b": 5.879, "c": 9.047}, "sites": [["V", "2a", 0, 0, 0], ["V", "2b", 0.5, 0, 0.2624], ["V", "4d", 0, 0.2315, 0.2288], ["V", "4e", 0.5, 0.2475, 0.5323], ["Ga", "2a", 0, 0, 0.4765], ["Sb", "2b", 0.5, 0, 0.7873]]}}, "notes_on_the_results": {"notes": ["Another structure of this formula, one from the Materials Project in space group Pm-3, lies 28 meV per atom below the crystal. That structure has a formation energy of −0.230 eV per atom and 14.2 Å³ per atom, and is listed with 8 atoms in its primitive cell. On its own mesh of k-points, that structure's gap is zero in r²SCAN (a full calculation may find another magnetic order).", "The magnetic order is undecided, since the lowest states are too close to rank with confidence. DFT often gives a metal weak moments that the real one lacks, so this one's may not be real."]}, "run_times": {"relaxation_and_ground_state": ["The learned potential PET-OMat, first guess at the structure, which DFT may not use (8 atoms): 6 s on 4 vCPUs (AMD EPYC).", "r²SCAN single point, 5 runs (8 atoms, spin-polarised): from 2.9 min to 7.4 min (both of those: 256 k-points, light settings) on 4 vCPUs (Intel Xeon), summing to 21 min.", "r²SCAN relaxation, 4 runs (8 atoms, 320 k-points, 7 steps): from 11 s to 2.0 min (both of those: spin-polarised) on 16 vCPUs, summing to 3.2 min.", "r²SCAN single point, 27 runs: from 17 s (8 atoms, 256 k-points, light settings) to 2.3 min (8 atoms, 256 k-points, spin-polarised, light settings) on 4 vCPUs (Intel Xeon), summing to 31 min.", "r²SCAN single point, 11 runs (spin-polarised): from 14 s (16 atoms, 144 k-points, light settings) to 2.3 min (8 atoms, 768 k-points) on 16 vCPUs, summing to 8.3 min.", "r²SCAN single point with band energies (8 atoms, 768 k-points, bands at 317 k-points, spin-polarised): 49 s on 16 vCPUs (Intel Xeon).", "r²SCAN single point with density of states (8 atoms, 216 k-points, 1,728-point k-mesh for the density of states, spin-polarised): 29 s on 16 vCPUs (Intel Xeon).", "r²SCAN+SOC single point with density of states (8 atoms, 216 k-points, 1,728-point k-mesh for the density of states): 94 s on 16 vCPUs (Intel Xeon).", "Together these used 7.3 vCPU-hours."]}}